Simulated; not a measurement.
{"property": "binding energies and charge levels of a defect pair", "host": "silicon", "formula": "Si", "space_group": "Fd-3m", "defect": "Bi on a site of Si next to an interstitial Ni", "symbol": "Bi_Si–Ni_i", "method": "The defects' values and the gaps are calculated by DFT, and not measured. The main ones are the hybrid HSE06's, with r²SCAN's beside them where those were obtained. The program is the DFT code, a plane-wave PAW code, at 420 eV, with one mean-value k-point in each supercell. In every functional the cell is held at r²SCAN's lattice, and the host's sites and the distances between them are r²SCAN's. At each charge r²SCAN relaxed many starts in the small cell (sites, bonds made or broken, spins and random moves), and the best of those in the main cell. HSE06 then relaxed the best few at the charges that might be stable, with further starts where a carrier might settle on one atom. In the main cell the lowest states' energies add r²SCAN's change from that k-point to a 2×2×2 mesh. Charged cells have Kumagai and Oba's correction (Phys. Rev. B 89, 195205), by our own code, with the static permittivity. Band edges are the perfect crystal's in the same functional, a hybrid's from a coarse mesh plus r²SCAN's change to a fine one, and they aren't shifted to the measured gap. As a check of the size, r²SCAN's lowest structures were relaxed again in the large cell. There is no spin–orbit coupling, dispersion term or vibrational energy. Each run's spin is collinear and fixed. Open shells with no net spin were tried only on dangling bonds in a covalent crystal, or where some moments had turned over by themselves. Holes on separate anions were mostly tried only with parallel spins, so their net spin is undecided.", "known_error": "Against 60 measured levels of pairs, most of them in Si and none a deep one in an oxide, this method's HSE06 missed by 0.09 eV on average and by at most 0.42, so close levels or spins may be in the wrong order, and 14 of the 60 came out metastable or at or beyond a band's edge. Against 18 measured binding energies HSE06 missed by 0.21 eV on average and by at most 0.74, nearly always binding too strongly. Other functionals' values weren't checked against measurements. Levels in wide-gap oxides and nitrides are probably less sure, since they move with the share of exact exchange. The large cell moved about 95% of r²SCAN's levels and bindings by 0.09 eV or less, though it tends to move a layered host's further. Searching 61 defects again, with three times the random moves, found a lower state in HSE06 for 5 of them, by 0.2 to 0.5 eV, and at 7 of 183 stable charges.", "definitions": "The two parts are nearest neighbours of their kinds of site, and an interstitial lies beside its partner or on an atom beside it. A binding energy is the separate parts' energy less the pair's, so it's positive where they attract. At a fixed charge the parts share it in the cheapest way that their counted states allow, which may leave a hole (h⁺) or an electron (e⁻) to the crystal. At a given Fermi level each has its own stable charge, and electrons come and go at that level. A neutral defect is the lowest of its neutral state and its charged ones with their carriers given to the crystal, at the band's edge or self-trapped. Each charge has the lowest sites, shape and spin that were found for it, so a level may join states on unlike sites. Levels are thermodynamic. Stable charges, structures and unlabelled values are HSE06's. A level at or just beyond an edge is of a localised state, and may lie inside the real gap, above all where HSE06's is too narrow. Another functional's values are for the same charges, from its own valence band, and may lie outside its own gap. They're left out where no such state was obtained in it, or its lowest isn't counted. A state isn't counted if a carrier has over 30% of its weight spread on the far half of the atoms, so shallow, hydrogen-like levels are missing, and such a donor or acceptor shows as charged across the gap. Nor is one in which the host breaks down at an extreme charge, by joining its anions with more holes than the parts bring or by further atoms leaving their sites, though most that have a milder charge's shape do count, as do most pairs with v_O at +2. Such states weren't searched in full. A state's energy is its cell's less the perfect cell's, with its electrons exchanged at the valence band's top and no reservoir for its atoms. Its nearest atoms are in Å from its middle. An atom's moment is the spin in its share of the cell, which can be a neighbour's dangling bond's. A small v is a vacancy.", "notes_with_values_in_HSE06_unless_they_name_another_method": [], "band_gap_eV": {"HSE06": 1.14, "r2SCAN": 0.77}, "binding_energies": {"at_fixed_charge": [{"reaction": "Bi_Si(+1) + Ni_i(0) → Bi_Si–Ni_i(+1)", "binding_eV": {"HSE06": -0.2, "r2SCAN": -0.23, "r2SCAN_in_the_large_cell": -0.22}}, {"reaction": "Bi_Si(0) + Ni_i(0) → Bi_Si–Ni_i(0)", "binding_eV": {"HSE06": -0.14}}], "by_fermi_level_in_HSE06": [{"fermi_level": "the valence band's top", "reaction": "Bi_Si(+1) + Ni_i(0) → Bi_Si–Ni_i(+1)", "binding_eV": {"HSE06": -0.2}}, {"fermi_level": "mid-gap", "reaction": "Bi_Si(+1) + Ni_i(0) → Bi_Si–Ni_i(+1)", "binding_eV": {"HSE06": -0.2}}, {"fermi_level": "the conduction band's bottom", "reaction": "Bi_Si(0) + Ni_i(0) → Bi_Si–Ni_i(0)", "binding_eV": {"HSE06": -0.14}}], "between_neutral_defects_in_HSE06": {"binding_eV": {"HSE06": -0.14}, "with_their_carriers_in_the_crystal": []}}, "stable_charges_in_HSE06": [1, 0], "charge_transition_levels": [{"transition": "(+1/0)", "above_valence_band_eV": {"HSE06": 1.05, "r2SCAN": 0.69, "r2SCAN_in_the_large_cell": 0.69}, "below_conduction_band_in_HSE06_eV": 0.1}], "parts_alone": {"Bi_Si": {"stable_charges_in_HSE06": [1, 0], "charge_transition_levels": [{"transition": "(+1/0)", "above_valence_band_eV": {"HSE06": 1.1}, "below_conduction_band_in_HSE06_eV": 0.04}]}, "Ni_i": {"stable_charges_in_HSE06": [0], "charge_transition_levels": [], "levels_at_or_just_beyond_an_edge_in_HSE06": [{"transition": "(+1/0)", "above_valence_band_eV": {"HSE06": -0.02}, "below_conduction_band_in_HSE06_eV": 1.16}]}}, "states": [{"method": "HSE06, with r²SCAN's change to the finer mesh in its energy", "charge": 1, "stable_for_fermi_levels_eV": [0.0, 1.05], "net_spin_μB": 0, "structure": "One Ni lies between the sites, with 5 Si at 2.25 to 2.38 Å and 1 Bi at 2.63 Å. One Bi lies on a 4-fold site of Si, with 4 Si at 2.60 to 2.68 Å and 1 Ni at 2.63 Å. Those two atoms are 2.63 Å apart.", "energy_eV": {"HSE06": -17600.167}, "of_which_Kumagai_Oba_correction_eV": 0.219, "nearest_atoms": ["Ni 0.24 1.27 -0.24", "Bi -0.24 -1.27 0.24", "Si 1.18 3.09 -1.18", "Si 1.27 0.38 1.71", "Si 2.55 1.65 0.18", "Si -1.71 0.38 -1.27", "Si -0.18 1.65 -2.55", "Si -1.79 -2.68 1.79", "Si 1.32 -2.66 -1.32", "Si -1.56 2.97 1.57", "Si -0.22 4.37 0.22", "Si -0.23 1.64 2.99", "Si -2.99 1.64 0.23"], "next_state_found": {"method": "HSE06", "higher_by_eV": {"HSE06": 1.09}, "net_spin_μB": 2, "structure": "One Ni lies between the sites, with 5 Si at 2.24 to 2.42 Å and 1 Bi at 2.63 Å. One Bi lies on a 4-fold site of Si, with 1 Ni at 2.63 Å and 4 Si at 2.63 to 2.75 Å. Those two atoms are 2.63 Å apart. Its largest moments, in μB, are 0.56 on Ni and 0.12 on Bi."}}, {"method": "HSE06, with r²SCAN's change to the finer mesh in its energy", "charge": 0, "stable_for_fermi_levels_eV": [1.05, 1.14], "net_spin_μB": 1, "structure": "One Ni lies between the sites, with 5 Si at 2.24 to 2.38 Å and 1 Bi at 2.65 Å. One Bi lies on a 4-fold site of Si, with 4 Si at 2.62 to 2.69 Å and 1 Ni at 2.65 Å. Those two atoms are 2.65 Å apart. No atom near it has a moment of 0.1 μB.", "energy_eV": {"HSE06": -17599.122}, "of_which_Kumagai_Oba_correction_eV": 0, "nearest_atoms": ["Ni 0.24 1.28 -0.24", "Bi -0.24 -1.28 0.24", "Si 1.18 3.09 -1.17", "Si 1.26 0.40 1.71", "Si -1.71 0.40 -1.27", "Si 2.55 1.66 0.18", "Si -0.18 1.66 -2.55", "Si 1.34 -2.68 -1.34", "Si -1.80 -2.69 1.80", "Si -1.56 2.97 1.56", "Si -0.22 4.38 0.22", "Si -2.98 1.65 0.23", "Si -0.23 1.65 2.98"]}, {"method": "HSE06, with r²SCAN's change to the finer mesh in its energy", "charge": -1, "stable_for_fermi_levels_eV": null, "net_spin_μB": 0, "structure": "One Bi lies on a 4-fold site of Si, with 4 Si at 2.64 to 2.71 Å and 1 Ni at 2.67 Å. One Ni lies between the sites, with 5 Si at 2.25 to 2.40 Å and 1 Bi at 2.67 Å. Those two atoms are 2.67 Å apart.", "energy_eV": {"HSE06": -17597.87}, "of_which_Kumagai_Oba_correction_eV": -0.048}], "search": {"charges_tried": [-3, -2, -1, 0, 1, 2, 3], "r2SCAN_relaxations_in_the_small_cell": 331, "r2SCAN_relaxations_in_the_main_cell": 19, "HSE06_relaxations": 5}, "host_crystal": {"lattice": "relaxed in r²SCAN", "primitive_cell_Å": ["0.0000 2.7221 -2.7221", "-2.7221 -2.7221 0.0000", "0.0000 2.7221 2.7221"], "atoms_Å": ["Si -2.0415 0.6805 -2.0416", "Si -0.6805 2.0416 2.0416"], "static_permittivity_in_r2SCAN_xx_yy_zz": [11.7, 11.7, 11.7], "supercells": {"small": {"atoms": 64, "nearest_image_Å": 10.9}, "main": {"atoms": 216, "nearest_image_Å": 16.3, "matrix": [[-3, -6, -3], [-3, 0, 3], [-3, 0, -3]], "k_point": [0.23, -0.23, -0.25]}, "large": {"atoms": 512, "nearest_image_Å": 21.8}}}, "run_times": ["search of many r²SCAN relaxations, four at a time, in the small cell, 12 runs (64 to 65 atoms): 522 to 1,395 s each on 16 vCPUs (AMD EPYC, Intel Xeon).", "r²SCAN relaxation, in the main cell, 20 runs: 70 to 518 s each on 8 vCPUs (AMD EPYC, Intel Xeon).", "HSE06 band edges, in the primitive cell (2 atoms): 7 s on 32 vCPUs (AMD EPYC).", "r²SCAN band edges, in the primitive cell, 2 runs (2 atoms): 6 to 14 s each on 32 vCPUs (AMD EPYC).", "HSE06 relaxation, in the main cell, 6 runs: 7 to 52 s each on one H100.", "r²SCAN single point, in the main cell on 2×2×2 k-points, 7 runs: 87 to 320 s each on 16 vCPUs (AMD EPYC, Intel Xeon).", "r²SCAN single point, in the main cell, 3 runs: 71 to 155 s each on 8 vCPUs (AMD EPYC).", "r²SCAN relaxation, in the large cell: 113 s on 32 vCPUs (AMD EPYC).", "r²SCAN relaxation, in the large cell, 3 runs: 11 to 17 s each on one H100."]}